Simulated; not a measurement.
{"formula": "YRuIrSi2", "space_group": "I-4m2", "property": "Mössbauer parameters", "of": {"nucleus": "99Ru"}, "method": {"name": "r²SCAN", "program": "dft", "known_error": "In our tests its isomer shifts missed 11 measured ones by 0.06 mm/s on average, of a range of 1.9."}, "notes": ["The parameters are for atoms at rest. Velocities are for the γ ray of 89.4 keV. The coupling is eQVzz, for the excited level's tabulated quadrupole moment Q of +231 mb (Stone, IAEA, INDC(NDS)-0833, 2021).", "The isomer shift is against Ru metal, from the density at the nucleus by a straight line that is fitted to the measured shifts of 11 sites. Four of those are complex ions, which we calculated in salts of our own choice. We haven't compared this nucleus's calculated couplings with measured ones.", "Spin–orbit coupling is left out, which can move the gradients at and beside Ir. In our tests it moved some heavy elements' by next to nothing, and Bi's in Bi₂Se₃ by over half."], "structure": {"cell": {"a": 4.116, "c": 9.71}, "sites": [["Y", "2a", 0, 0, 0], ["Ru", "2c", 0, 0.5, 0.25], ["Ir", "2d", 0, 0.5, 0.75], ["Si", "4e", 0, 0, 0.3724]], "relaxed_in": "r²SCAN", "starting_structure": "a calculated one from the Open Quantum Materials Database"}, "values": {"sites": {"Ru": {"isomer_shift_mm_per_s": -0.34, "quadrupole_coupling_mm_per_s": 0.08, "Vzz_1e21_V_per_m2": 1.0, "asymmetry": 0, "Vzz_axis": "along c"}}}, "ground_state": {"method": "r²SCAN", "program": "dft", "energy_above_hull_meV_per_atom": 0, "magnetic_order": "none"}, "notes_on_the_results": {"notes": ["By Löwdin's projections, Ru's d orbitals hold 7.57 electrons, and dxy + dx²−y² − (dxz + dyz)/2 − dz² is −0.20, with z along the axis of Vzz. These counts move charge from anions to cations, so they compare only between sites with like neighbours, and to about 0.03 electron. A positive imbalance makes Vzz more positive, but uneven p orbitals, which aren't counted, often outweigh it."]}, "run_times": {"this_property": ["r²SCAN single point with electric field gradients, 2 runs (5 atoms): 16 s (2,304 k-points) and 30 s (4,800 k-points) on 4 vCPUs (AMD EPYC).", "r²SCAN single point (5 atoms, 1,125 k-points): 16 s on 4 vCPUs (AMD EPYC).", "Together these used 4.1 vCPU-minutes."]}}